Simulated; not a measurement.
{"formula": "K2Pb(OH)6", "space_group": "R-3", "property": "point defect", "of": {"defect": "interstitial Pb"}, "method": {"name": "r²SCAN supercell at one k-point, searched from several starting structures in PBEsol, corrected for its size, and set against HSE06's band edges", "program": "VASP 6.6.1, with our DFT code for the band edges and the permittivity, and pydefect 0.10.1 for the correction"}, "notes": ["Charges from +4 to 0 were calculated, in a supercell of 105 atoms whose images lie 11.0 Å apart. There, at one mean-value k-point, away from Γ, VASP relaxed twelve defect structures with PBEsol, and then, with r²SCAN, the best at each charge that the defect held. A relaxation stops, often at its first step in the second functional, once it is predicted to gain under 4 meV more in the first or 8 meV in the second, and that gain is counted. One that runs out of steps may have up to 50 meV left. The size correction (after Kumagai and Oba) uses a static permittivity of 7.0 to 7.9 by axis.", "Each charge's spin was chosen at a k-point that splits degenerate levels, and in PBEsol unless another came close there, so a higher one may be the true one. Only its likeliest places were calculated, so a lower one may have been missed. Only the nearest neighbours are listed, so longer bonds may be left out.", "The remaining notes are on the crystal's structure and ground state.", "The gap in r²SCAN is typically 20 to 30% too narrow, by our tests."], "caution": "Some of these results are doubtful; see the notes after them.", "structure": {"cell": {"a": 6.641, "c": 12.839}, "sites": [["K", "6c", 0, 0, 0.2875], ["Pb", "3a", 0, 0, 0], ["O", "18f", 0.0293, 0.4472, 0.762], ["H", "18f", 0.0018, 0.449, 0.1953]], "relaxed_in": "r²SCAN", "starting_structure": "a calculated one from the Materials Project"}, "values": {"stable_charges": null, "transition_levels": null, "formation_energy_with_fermi_level_at_valence_band_top_eV": null, "formation_energy_with_fermi_level_in_mid_gap_eV": null}, "ground_state": {"method": "r²SCAN", "program": "our DFT code", "energy_above_hull_meV_per_atom": 0, "magnetic_order": "none"}, "notes_on_the_results": {"notes": ["The band edges are HSE06's, by our DFT code, 3.8 eV apart. Aligned by the mean electrostatic potential, HSE06's valence-band top lies 0.69 eV below r²SCAN's, and its conduction-band bottom 0.31 eV above r²SCAN's, whose gap is 2.79 eV with the supercell's settings. These values leave out spin–orbit coupling, which hardly changes the ground state's gap. Unless it is said below, a deep level stays put while those edges move, so its depth changes by that edge's shift.", "The defect's levels aren't settled, since at a charge of 0 the whole cell rearranged. Started from the same rearrangement, the perfect supercell gains nothing that matters in PBEsol, so the rearrangement is the defect's own, and reaches too far for this cell.", "The study goes on without counting those runs of the defect, so none of the numbers below is settled. That leaves no calculated state at a charge of 0, though one there may be stable. It may lie far lower, so any formation energy below may be far too high, and any charge beyond those that were calculated is a guess. As the Fermi level rises through the gap, the defect's charge goes from +4 to +2, then +1, then 0. (+4/+2) lies 0.95 eV above the valence-band top and 2.84 eV below the conduction-band bottom. It takes more than one electron at once (negative U), and there the charge +3 lies 0.12 eV higher. (+2/+1) lies 2.89 eV above the valence-band top and 0.91 eV below the conduction-band bottom. (+1/0) isn't settled: at a charge of 0, a state that holds its electron may be missing. It isn't known whether the defect can turn negative.", "At a charge of +2, it has 6 O at 2.41 Å and 6 H at 2.52 Å. At a charge of +1, with one unpaired electron and 69% of the atoms' spin on one Pb and three O, it has 4 O at 2.26 to 2.71 Å and 2 H at 2.41 to 2.63 Å, and one K atom has moved 1.6 Å away from it. At a charge of +4, it has 6 O at 2.17 Å and 6 H at 2.52 Å.", "Formation energy, not settled: 2.16 eV with the Fermi level in mid-gap (−3.53 eV at the valence-band top and 4.92 eV or less at the conduction-band bottom), with a chemical potential, counted from the element at 0 K, of −1.62 eV for Pb, in equilibrium with solid KOH·H₂O from the Materials Project and solid PbO from the Materials Project. By these energies the crystal can't form from H₂ and O₂ at 1000 K and 1 bar (−0.71 eV for H and −1.10 eV for O), so the growth that needs the least of those gases is taken, whether or not it is the best. Where the energy is below zero, the defect would form until it had moved the Fermi level.", "At a charge of +4 the defect can capture an electron from the conduction-band bottom, which frees 2.72 eV. Its luminescence isn't settled, since its levels aren't, so these numbers are only for information. The atoms then move, by 2.6 amu^½ Å in mass-weighted distance, and give 0.80 eV to phonons, so the emission peaks at 1.92 eV. Of that relaxation, 0.26 eV is the correction for the cell's size, mostly for the ions' polarisation beyond it. The motion and its forces are only those within the cell. By the forces that set off that motion, the phonons' mean energy is 49 meV, and so the Huang–Rhys factor is 16. That makes the band 0.47 eV wide at half its height in the cold, and 0.54 eV at 300 K. The two states' parabolas cross 1.2 eV up, which is the classical barrier to capture without light. Any error in HSE06's gap passes into these energies. This capture is at the level (+4/+3), 1.07 eV above the valence-band top and 2.72 eV below the conduction-band bottom. That isn't among the levels above, since the state at a charge of +3 misses being stable by 0.12 eV where it comes nearest. In that state, with one unpaired electron, it has 6 O at 2.29 Å and 6 H at 2.54 Å.", "These further numbers aren't settled. A state at a charge of 0 isn't counted, since the whole cell rearranged. If it is counted, then by r²SCAN's own states, at +4, +3, +2, +1 and 0, the metastable (+1/0) lies 1.66 eV below the conduction-band bottom, and (+2/0) lies 1.28 eV below the conduction-band bottom."], "on_the_method": {"known_error": "This sort of defect wasn't checked systematically, but donors' levels deeper than 0.1 eV were 0.4 eV from measured ones on average, and anion vacancies' 0.6 eV; formation energies were 0.5 eV off for Schottky and Frenkel pairs, nearly all in halides, and a like calculation of neutral oxygen vacancies was 0.8 eV off."}}, "run_times": {"this_property": ["Our DFT code, r²SCAN single point (15 atoms, 4×4×4 k-mesh): 5 s on 4 vCPUs (Intel Xeon).", "Our DFT code, HSE06 single point (15 atoms, 4×4×4 k-mesh): 23 s on 16 vCPUs (Intel Xeon).", "Our DFT code, r²SCAN single point with band energies (15 atoms, 5×5×5 k-mesh, bands at 4 k-points): 9 s on 4 vCPUs (Intel Xeon).", "Our DFT code, r²SCAN DFPT Γ-point phonons, permittivity and Born charges with their ground state (15 atoms, 80 k-points, further k-points of its own for the field's response): 22 s on 16 vCPUs (AMD EPYC).", "pydefect, finite-size charge corrections, 20 runs: 1 to 3 s each on 4 vCPUs (AMD EPYC), summing to 49 s.", "Its runs, timed or not, include those on the perfect crystal, and any on an element, but not those behind its hull of competing phases."]}}